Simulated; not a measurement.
{"property": "formation energy and charge levels of a defect in a 2D semiconductor or insulator", "host": "monolayer HfS₂ (1T)", "formula": "HfS2", "defect": "O on a site of S beside O on a site of S in the same plane of atoms", "symbol": "O_S–O_S", "series": ["Atoms on a site of S, beside another of the same in the same plane of atoms, in monolayer HfS₂, with what is put in changing", "Monolayers with O on the site of an anion beside O on the site of an anion in the same plane of atoms, with the host changing"], "method": "Plane-wave PAW DFT in our DFT code, on a free-standing monolayer that repeats only in its plane, with no symmetry and no vibrations. r²SCAN+rVV10 made 60 rough relaxations in a cell of 36 sites at one k-point, from different sites, remade bonds, random moves and net spins, and from the lowest neutral shapes among 120 relaxations in a learned potential. The search had no starts from the learned potential PET-MAD. In 3,051 other cases its starts gave a neutral form over 0.1 eV (4% of a typical gap) below the other first starts' in 1.0%, and such a form of another defect in 2.4%. That test covered only neutral states. r²SCAN+rVV10 relaxed the lowest few at each charge in the main cell of 108 sites at Γ, and HSE06, which has no dispersion here, relaxed the lowest few of those, and each charge's shape at the next. r²SCAN+rVV10 also tried HSE06's lowest. rev-vdW-DF2 relaxed only r²SCAN+rVV10's lowest, or failing that HSE06's. Each of these three functionals has its own lattice, which is held. Forces were brought under 0.025 eV/Å. The charges from −2 to +2 were tried. The screened hybrid is a single point on HSE06's structure. It is r²SCAN with a share of exact exchange that follows the sheet's calculated screening, from 10% at short range to 100% at long range. Spin–orbit coupling is only in the values that name it, which are single points with any moment along the normal. Each listed charge's lowest state in the main cell was tested by our DFT code's search for lower electronic states. A charged cell is corrected to a lone defect by our own form of the dielectric-slab correction (after Komsa and others, Phys. Rev. X 4, 031044), with r²SCAN+rVV10's static polarisabilities and the far atoms' potentials.", "lab_check_and_known_error": "This kind missed its lab check for levels, sites and ionisation energies, and passed it for the type of doping. The levels were measured by tunnelling in Mo and W dichalcogenides on substrates, while these sheets are free, and are themselves uncertain by 0.1 to 0.35 eV. With spin–orbit shifts added, HSE06's one-electron levels missed 21 measured depths by 0.30 eV on average (14% of the gap, against a mark of 10%), mostly by being shallower, and ordered 87% of clearly different pairs rightly. Its charge transition levels missed 12 by 0.29 eV (15%), the screened hybrid's by 0.27 (14%), and both ordered only 55% rightly. HSE06 had the measured type of doping in 24 of 26 cases, and the site, shape or spin in 10 of 14, some of them measured on thicker crystals, and two hosts' ionisation energies missed by 3% on average. Before doubtful measurements were set aside those were 25 of 29, 10 of 15 and, for three hosts, 6%. No formation energy was checked against a measurement. In r²SCAN+rVV10, and mostly in Mo and W dichalcogenides, a cell about twice as large moved formation energies and levels by 0.02 eV on average (under 1% of the mean energy or gap), though a shallow carrier's can move by 0.2. In that functional VASP repeated 49 formation energies to 0.02 eV on average (0.7% of their mean size), and 99 levels to under 0.01 eV (0.3% of the gap). In 59 cases from across this kind, a search with three times the starts found an HSE06 state that was over 0.1 eV lower (4% of a typical gap) at 10 of 195 charges, by up to 0.85 eV, though at none in a Mo or W dichalcogenide.", "definitions": "A defect counts as named while its guests stay near their sites and no other atom leaves its own by most of a bond. Other defects of the same atoms, such as swaps, weren't searched in full. Charge transition levels are thermodynamic, between the lowest shapes and spins found at each charge, and include the weakly screened energy of charging a sheet in vacuum. Of the band gaps, only the screened hybrid's and G₀W₀'s have that energy too, so a level just beyond another method's edge (a negative depth) can be inside a free sheet's gap. The screened hybrid's depths can be a few tenths of an eV too large, as its gap is mostly wider than G₀W₀'s and lacks spin–orbit coupling. A substrate or a dielectric would narrow the gap, and make donors and acceptors shallower. A carrier spreads over the cell if its mean weight on the outer half of the atoms is over 60% of that on all. A charge that is only such a carrier isn't counted, and a method that doesn't hold a charge has no value for its levels. A defect that is positive at mid-gap acts as a donor, and one that is negative as an acceptor, while a neutral one may still be a deep trap. There two charges are given where a level lies within 0.1 eV, and a neutral defect's spread carrier counts as given up. The screening length is 2π times the in-plane polarisability. One-electron levels are Kohn–Sham eigenvalues above that method's valence band, aligned by the far atoms with no charge correction. They're among the ten bands on either side of the last filled one, less those that spread over the cell. Without spin or spin–orbit coupling each holds two electrons. HSE06's solid reservoirs have r²SCAN+rVV10's cells, which are scaled to its own minimum unless they hold layers, chains or molecules. In a limit that is rich in one of the host's elements, the monolayer sets the other's, and no further compound is considered. A method in which the monolayer is unstable against its elements has no such limits. Heights count from the bent sheet, and nearest atoms are in Å from the defect's middle, with z along the normal. Moments are Hirshfeld's. A small v is a vacancy.", "notes": ["In r²SCAN+rVV10 the level to the charge +2 lies well inside the valence band, and isn't listed.", "At the charge +1, r²SCAN+rVV10 didn't hold a further hole at the defect.", "At the charge -1, r²SCAN+rVV10 didn't hold a further electron at the defect.", "At the charge -2, r²SCAN+rVV10 didn't hold a further electron at the defect."], "host_values": {"lattice_constants_Å": {"HSE06": [3.649], "r²SCAN+rVV10": [3.633], "rev-vdW-DF2": [3.629]}, "bonds_in_HSE06_Å": {"Hf–S": [2.55]}, "band_gap_eV": {"HSE06": 2.18, "screened hybrid": 3.05, "r²SCAN+rVV10": 1.63, "rev-vdW-DF2": 1.22, "r²SCAN+rVV10 with spin–orbit coupling": 1.56, "G₀W₀ from r²SCAN, on HSE06's structure": 3.04}, "valence_band_from_the_vacuum_eV": {"HSE06": -7.06, "screened hybrid": -7.5, "r²SCAN+rVV10": -6.71, "rev-vdW-DF2": -6.52, "r²SCAN+rVV10 with spin–orbit coupling": -6.64}, "static_screening_length_in_r²SCAN+rVV10_Å": 101.8, "carriers_trapped_by_the_perfect_sheet": {"about": "In the same cells and methods, the sheet with no defect was searched for a pair of holes or of electrons that traps itself, from joined atoms and broken bonds, and in HSE06 for a single carrier, from a few distortions. A positive depth means that they are lower trapped than in the band, and a negative one that the state is metastable. No barrier to trapping was calculated, and none of this was checked against a measurement.", "states": [{"carriers": "two holes", "structure_in_HSE06": "Of the host's atoms, these have drawn together: S–S from 3.65 to 2.09 Å. Of the host's atoms, these have drawn apart: Hf–S from 2.55 to 3.66 Å (×2). The sheet bends by 0.2 Å across the cell.", "transition": "(+2/0)", "above_the_valence_band_eV": {"HSE06": -0.27, "screened hybrid": 0.06, "r²SCAN+rVV10": -0.7}}]}, "formation_energy_eV_per_formula_unit": {"HSE06": -5.32, "r²SCAN+rVV10": -5.21, "rev-vdW-DF2": -4.72}}, "formation_energy_when_neutral_eV": {"from O₂ gas and α-S": {"HSE06": -4.58, "r²SCAN+rVV10": -5.03, "rev-vdW-DF2": -5.1}, "on the two limits": "They are lower bounds, since a guest's own compounds with the host's elements may form first, which can raise them by several eV.", "Hf-rich, with O from O₂ gas": {"HSE06": -9.9, "r²SCAN+rVV10": -10.24, "rev-vdW-DF2": -9.82}, "S-rich, with O from O₂ gas": {"HSE06": -4.58, "r²SCAN+rVV10": -5.03, "rev-vdW-DF2": -5.1}}, "energy_to_part_it_into_its_two_neutral_defects_eV": {"HSE06": -0.07, "r²SCAN+rVV10": -0.06, "rev-vdW-DF2": -0.05}, "charge_with_the_Fermi_level_at_mid_gap": {"HSE06": "0", "screened hybrid": "0", "r²SCAN+rVV10": "0", "rev-vdW-DF2": "0"}, "charges_stable_within_the_gap": {"HSE06": [0], "screened hybrid": [0]}, "charge_transition_levels": [], "agreement_of_the_methods": "HSE06, r²SCAN+rVV10 and rev-vdW-DF2 agree on the sign of the formation energy from the elements, and span 0.52 eV, or 10% of the largest. HSE06, screened hybrid, r²SCAN+rVV10 and rev-vdW-DF2 agree on its charge at mid-gap.", "states": [{"charge": 0, "method": "HSE06", "net_spin_μB": 0, "structure": "One O lies 0.82 Å inwards and 0.07 Å sideways from a site of S, with 3 Hf at 2.10 (×2) and 2.12 Å. One O lies 0.82 Å inwards and 0.07 Å sideways from a site of S, with 3 Hf at 2.11 Å. The two sites are 3.65 Å apart, in one plane of atoms. The sheet bends by 0.2 Å across the cell. The O and the other O are 3.51 Å apart.", "Bader_charges_e": ["O -1.36", "O -1.36"], "one_electron_levels_in_the_gap_eV": {"HSE06": [], "r²SCAN+rVV10 with spin–orbit coupling": []}, "nearest_atoms": ["O 0.88 -1.52 0.42", "O -0.88 1.52 0.42", "Hf 2.63 -0.58 -0.25", "Hf 0.81 2.57 -0.25", "Hf 0.89 -3.53 -0.21", "Hf -2.61 2.53 -0.21", "Hf -0.81 -0.47 -0.31", "S -0.98 -2.65 -1.69", "S -2.79 0.47 -1.69", "S 0.99 0.57 -1.82", "S 2.81 -2.69 -1.67", "S -0.93 3.78 -1.67", "S -2.57 -1.48 1.24", "S 2.58 1.49 1.24", "S -4.43 1.57 1.30", "S 4.43 -1.55 1.29", "S -2.69 4.62 1.30", "S 2.66 -4.64 1.30", "S 0.87 4.61 1.29", "S -0.85 -4.63 1.30"]}], "run_times": ["r²SCAN+rVV10 single point in our DFT code (36 atoms): 14 s on 4 vCPUs (AMD EPYC).", "r²SCAN+rVV10 rough relaxations of the search, up to eight in turn, in our DFT code, 14 runs (36 atoms): 24 to 592 s each on 4 vCPUs (AMD EPYC 9755).", "relaxations with a learned potential, and not DFT (36 atoms): 6 s on one shared H100.", "r²SCAN+rVV10 single point in our DFT code, 3 runs (108 atoms): 45 to 112 s each on 16 vCPUs (AMD EPYC, Intel Xeon 6975P-C).", "r²SCAN+rVV10 relaxation in our DFT code, 8 runs (108 atoms): 121 to 365 s each on 16 vCPUs (AMD EPYC 9755, Intel Xeon 6975P-C).", "HSE06 single point in our DFT code (108 atoms): 14 s on one H200.", "HSE06 relaxation in our DFT code (108 atoms): 15 s on one H100.", "HSE06 search for a lower electronic state in our DFT code (108 atoms): 62 s on one H100.", "r²SCAN+rVV10 search for a lower electronic state in our DFT code (108 atoms): 488 s on 16 vCPUs (AMD EPYC 9755).", "screened hybrid single point in our DFT code (108 atoms): 819 s on 16 vCPUs (AMD EPYC).", "screened hybrid single point with a search for a lower electronic state in our DFT code (108 atoms): 61 s on one H100.", "rev-vdW-DF2 single point in our DFT code (108 atoms): 36 s on 16 vCPUs (AMD EPYC).", "rev-vdW-DF2 relaxation with a search for a lower electronic state in our DFT code (108 atoms): 228 s on 16 vCPUs (AMD EPYC 9755).", "r²SCAN+rVV10 spin–orbit single point in our DFT code (108 atoms): 107 s on 32 vCPUs (AMD EPYC).", "r²SCAN+rVV10 spin–orbit single point with a search for a lower electronic state in our DFT code (108 atoms): 25 s on one H100."]}